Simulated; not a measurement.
{"formula": "C6H4O2N2", "space_group": "P-1", "property": "spin–orbit splittings at the band edges", "method": {"name": "r²SCAN with spin–orbit coupling", "program": "dft", "known_error": "In our tests on 11 semiconductors with no atom heavier than tellurium, r²SCAN's split-off energies were typically 5% under the measured ones (in Carrier and Wei, arXiv:cond-mat/0403409), while its gaps are usually too narrow, and its spin splittings have had only one test against measurement (Sakano et al., arXiv:1205.3005)."}, "notes": ["The bands, and so the gap, were made self-consistent with spin–orbit coupling, with no atom moved.", "The crystal has an inversion, which with time reversal keeps every level twofold, so no band's spins are split.", "Coordinates of k are in the reciprocal axes of the conventional cell.", "The remaining notes are on the crystal's structure and ground state.", "In a crystal of molecules, the gap in r²SCAN+rVV10 was typically 35 to 45% narrower than by G₀W₀ in our tests."], "structure": {"cell": {"a": 6.554, "b": 7.179, "c": 7.492, "alpha": 115.45, "beta": 97.68, "gamma": 110.8}, "sites": [["C", "2i", 0.0403, 0.4051, 0.168], ["C", "2i", 0.1113, 0.965, 0.2312], ["C", "2i", 0.1231, 0.1587, 0.8703], ["C", "2i", 0.2012, 0.7224, 0.9377], ["C", "2i", 0.2031, 0.3496, 0.0775], ["C", "2i", 0.2725, 0.9069, 0.1367], ["H", "2i", 0.1783, 0.1122, 0.3899], ["H", "2i", 0.2435, 0.1146, 0.797], ["H", "2i", 0.3188, 0.6717, 0.8638], ["H", "2i", 0.4561, 1.013, 0.2273], ["O", "2i", 0.1166, 0.7166, 0.5037], ["O", "2i", 0.4034, 0.649, 0.3863], ["N", "2i", 0.1616, 0.5926, 0.36], ["N", "2i", 0.4189, 0.4951, 0.2088]], "relaxed_in": "r²SCAN+rVV10", "starting_structure": "a measured one from the Crystallography Open Database"}, "values": {"r²SCAN_gap_without_the_coupling_eV": 2.02, "r²SCAN_gap_with_the_coupling_eV": 2.02, "valence_top_at": "near k = (0.29, 0.21, −0.37)", "conduction_bottom_at": "zone-boundary point k = (0.5, 0, 0)", "valence_spin_splitting_meV": 0, "valence_spin_splitting_coefficient_α_eV_Å": 0, "conduction_spin_splitting_meV": 0, "conduction_spin_splitting_coefficient_α_eV_Å": 0}, "ground_state": {"method": "r²SCAN+rVV10", "program": "dft", "energy_above_hull_meV_per_atom": 565, "magnetic_order": "none"}, "notes_on_the_results": {"notes": ["Without the coupling, neither edge is a threefold level that lies clear of the other bands, so no split-off energy is given.", "The remaining notes are on the crystal's structure and ground state.", "Another structure of this formula, a measured one (COD 2101803) in space group Fdd2, made of separate C₆H₄O₂N₂ molecules whose atoms are bonded differently, lies 161 meV per atom below the crystal."]}, "run_times": {"this_property": ["r²SCAN single point (28 atoms, 36 k-points): 11 s on 4 vCPUs (AMD EPYC).", "r²SCAN single point (28 atoms, 150 k-points): 11 s on 16 vCPUs (AMD EPYC).", "r²SCAN single point with band energies, 2 runs (28 atoms, 36 k-points): 6 s (bands at 22 k-points) and 12 s (bands at 144 k-points) on 16 vCPUs (AMD EPYC).", "r²SCAN+SOC single point with band energies (28 atoms, 36 k-points, with a search for the band edges over many further k-points): 13 s on 16 vCPUs (AMD EPYC).", "Together these used 12 vCPU-minutes."]}}